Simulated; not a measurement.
{"formula": "Tl2MgNp3O12", "space_group": "C2/m", "property": "relaxed structure and formation energy", "method": {"name": "r²SCAN", "program": "dft", "known_error": "On compounds of Pa to Cm in our tests, with or without rVV10, it missed over 50 measured formation enthalpies by 0.07 to 0.08 eV per atom and 147 volumes by 2.2% on average."}, "notes": ["A learned potential took the relaxation's first steps, and DFT finished it. No distortion of lower symmetry was looked for, except any that an order of spins or orbitals brings, so the crystal may be unstable against one.", "The values with spin–orbit coupling rest on a further run, with no atom moved and the spins started along c. All the others leave it out. With Pa to Cm we haven't tested the coupling's effect on the formation energy against measurement, and it can differ much between functionals and between programs.", "The hull is built from a list of measured and predicted phases of these elements, in the same method. Most of those were relaxed by a learned potential and then loosely by DFT, which in a few left the potential's cell as it was.", "In our tests the cohesive energies of Th to Cm missed by up to 1 eV per atom.", "Without spin–orbit coupling, which lowers free atoms of Tl, Pb, Bi and Po, the cohesive energy is too high.", "A label such as Np1 counts that element's sites, in the structure's order.", "The formation energy is relative to hcp Tl, hcp Mg, α-Np and O₂ molecules.", "Our list of phases has no other structure of this formula, so none was compared.", "A partly filled 5f shell has several states in r²SCAN, and a calculation can end in one that is up to 0.1 eV per atom above the lowest, with another gap and another ranking of the magnetic orders. An order of the 5f electrons can distort a crystal far more here than it really does: in our tests it strained a cubic one by 3.5%.", "The moments on neptunium are the spins alone, without the orbital moment, which opposes the spin and is usually as large or larger. The real moments on neptunium, and their order, may be quite different, or they may vanish.", "Neptunium has no stable isotope, so this crystal is radioactive.", "Its two gaps alone don't show whether spin–orbit coupling has inverted the bands.", "With spin–orbit coupling a gap in r²SCAN is usually too narrow, unless the bands are inverted, so it needn't be nearer the real one than the gap without.", "r²SCAN can choose the wrong magnetic order, or give one to a crystal that really has none."], "caution": "Some of these results are doubtful; see the notes after them.", "values": {"formation_energy_eV_per_atom": -2.475, "energy_above_hull_meV_per_atom": 65, "cohesive_energy_eV_per_atom": 5.42, "band_gap_eV": 0.62, "gap_is_direct": true, "least_direct_gap_eV": 0.62, "density_g_per_cm3": 7.02, "volume_Å3_per_atom": 17.56, "magnetic_order": "ferromagnetic", "kind_of_order_is_decided_in_this_method": false, "net_moment_μB_per_formula_unit": 1.0, "formation_energy_with_spin_orbit_eV_per_atom": -2.507, "band_gap_with_spin_orbit_eV": 0.4, "dimensions_of_bonding": 3, "is_polar": false, "nearest_neighbours_Å": {"Np–O": 1.85, "Mg–O": 2.05, "Tl–O": 2.89}, "neighbours": {"Tl": "6 O at 2.89 to 3.21 Å [2 more O at 3.74 Å]", "Mg": "6 O (2 at 2.05 and 4 at 2.07 Å) [MgO₆ octahedron]", "Np1": "6 O (2 at 1.87 and 4 at 2.17 Å, the nearest two 180° apart) [NpO₆ octahedron, uneven bonds]", "Np2": "6 O (2 at 1.85, 2 at 2.07 and 2 at 2.11 Å, the nearest two 180° apart) [NpO₆ octahedron, uneven bonds, angles 86 to 94°]", "O1 and O3": "1 Np at 1.85 to 1.87 Å, 1 Mg at 2.05 to 2.07 Å and 1 Tl at 2.91 to 3.21 Å", "O2 and O4": "2 Np at 2.07 to 2.17 Å (137 to 139° apart) and 1 Tl at 2.89 to 2.99 Å"}, "shortest_distances_of_other_pairs_Å": {"Mg–Np": 3.69, "Tl–Np": 3.79, "Tl–Mg": 3.86, "Np–Np": 3.95}, "lowest_mixture_of_other_formulas": [{"formula": "MgNpO4", "space_group": "Cmmm", "share_of_atoms": 0.333, "formation_energy_eV_per_atom": -3.034, "structure_is_by_analogy": true}, {"formula": "Tl2Np2O7", "space_group": "Imma", "share_of_atoms": 0.306, "formation_energy_eV_per_atom": -2.484, "structure_is_by_analogy": true}, {"formula": "NpO3", "space_group": "I4/mcm", "share_of_atoms": 0.222, "formation_energy_eV_per_atom": -2.971, "structure_is_by_analogy": true}, {"formula": "Tl2O3", "space_group": "Ia-3", "share_of_atoms": 0.139, "formation_energy_eV_per_atom": -0.783, "structure_is_from": "the Materials Project"}], "energy_above_that_mixture_meV_per_atom": 65}, "structure": {"cell": {"a": 12.568, "b": 7.922, "c": 7.373, "beta": 120.57}, "sites": [["Tl", "4i", 0.3278, 0, 0.4904], ["Mg", "2a", 0, 0, 0], ["Np", "2c", 0, 0, 0.5], ["Np", "4e", 0.25, 0.25, 0], ["O", "4i", 0.0616, 0, 0.3166], ["O", "4i", 0.3168, 0, 0.0755], ["O", "8j", 0.1303, 0.1851, 0.0613], ["O", "8j", 0.1326, 0.196, 0.6836]], "relaxed_in": "r²SCAN", "before_relaxation": {"source": "a calculated one from the Alexandria database", "space_group": "R-3m", "cell": {"a": 7.899, "c": 17.805}, "sites": [["Tl", "6c", 0, 0, 0.3887], ["Mg", "3a", 0, 0, 0], ["Np", "9d", 0.5, 0, 0.5], ["O", "18h", 0.1261, 0.8739, 0.9342], ["O", "18h", 0.1309, 0.8691, 0.1918]]}}, "notes_on_the_results": {"notes": ["The crystal's relaxation moved far from the starting structure.", "The crystal's relaxation began in space group R-3m with 18 atoms in the primitive cell, and didn't keep that symmetry.", "Through its 6 O, Tl shares faces with 1 Mg and 2 Np, and corners with 3 Np. Through its 6 O, Mg shares faces with 2 Tl, and corners with 6 Np. Through its 6 O, Np1 shares corners with 6 Tl, 2 Mg and 4 Np (Np–O–Np 137°). Through its 6 O, Np2 shares faces with 2 Tl, and corners with 2 Mg and 4 Np (Np–O–Np 137 to 139°).", "The magnetic order is undecided, since the orders that were compared may have ended in different structures or states.", "The band gap is direct, at the zone-boundary point k = (0, 0, 0.5). Both edges of the gap belong to the majority spin. r²SCAN puts the filled 5f levels of neptunium too high and the empty ones too low, so the real gap may be much wider than r²SCAN's, as it was by 1.5 to 2 eV in our tests of three dioxides. Here k is in the reciprocal axes of the conventional cell."]}, "run_times": {"relaxation_and_ground_state": ["The learned potential PET-OMat, first guess at the structure, which DFT may not use (18 atoms): 8 s on 4 vCPUs (Intel Xeon).", "r²SCAN single point, 3 runs (18 atoms): from 24 s (4×4×4 k-mesh, light settings) to 55 s (4×4×4 k-mesh, spin-polarised, light settings) on 4 vCPUs (Intel Xeon), summing to 1.9 min.", "r²SCAN single point, 13 runs (spin-polarised): from 20 s to 2.8 min (both of those: 36 atoms, 32 k-points, light settings) on 16 vCPUs, summing to 20 min.", "r²SCAN relaxation, 10 runs (spin-polarised): from 78 s (18 atoms, 7×7×7 k-mesh, 2 steps) to 18 min (36 atoms, 108 k-points, 17 steps) on 16 vCPUs (Intel Xeon), summing to 86 min.", "r²SCAN single point with band energies, 3 runs (18 atoms, spin-polarised): from 49 s (48 k-points, bands at 13 k-points) to 4.6 min (400 k-points, bands at 28 k-points) on 16 vCPUs (Intel Xeon), summing to 8.8 min.", "r²SCAN+SOC single point with band energies, 2 runs (18 atoms, 48 k-points): 4.5 min (bands at 13 k-points) and 7.4 min (with a search for the band edges over many further k-points) on 16 vCPUs (Intel Xeon).", "Together these used 34 vCPU-hours."]}}